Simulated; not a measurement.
{"formula": "K2NaAlP2", "space_group": "Ibam", "property": "vacancy", "of": {"defect": "P vacancy", "charge": 0}, "method": {"name": "r²SCAN+rVV10 supercell, relaxed in a fixed cell", "program": "dft", "known_error": "In 25 pure metals the vacancy's energy was 0.3 eV from the measured one on average and up to 1.1 eV off, and five vacancies other than O's in compounds with a gap were 0.2 to 1.1 eV too low; no alloy or metallic compound was checked, and of magnetic compounds only two oxides, whose O vacancies were 0.3 and 0.9 eV too high."}, "notes": ["It is in a supercell of 60 atoms that repeats every 12.3 Å.", "In the compound the chemical potential of P is at most its element's, and wherever it is lower, the vacancy costs less by as much.", "Only the neutral defect was calculated, though in a crystal with a gap a charged one may cost less.", "The remaining notes are on the crystal's structure and ground state.", "The gap in r²SCAN+rVV10 is typically 20 to 30% too narrow, by our tests."], "structure": {"cell": {"a": 6.558, "b": 14.485, "c": 6.253}, "sites": [["K", "8j", 0.2361, 0.1764, 0], ["Na", "4a", 0, 0, 0.25], ["Al", "4b", 0.5, 0, 0.25], ["P", "8j", 0.1989, 0.4079, 0]], "relaxed_in": "r²SCAN+rVV10", "starting_structure": "a calculated one from the Materials Project"}, "values": {"formation_energy_with_its_atom_put_in_its_element_eV": 3.71, "the_same_with_no_atom_moved_eV": 4.13, "element_as": "black P (space group Cmce; measured enthalpies usually start from red P or else from white P, which lies higher)", "change_of_net_moment_muB": 1.0}, "ground_state": {"method": "r²SCAN+rVV10", "program": "dft", "energy_above_hull_meV_per_atom": 0, "magnetic_order": "none"}, "notes_on_the_results": {"notes": ["Relaxing moves the nearest atoms: 2 Al by 0.03 Å outwards; 2 Na by 0.17 Å inwards.", "The crystal's gap in r²SCAN+rVV10 is 2.13 eV, and the vacancy leaves 1.0 electrons in it, about 0.4 eV above the valence band, and 1.0 electrons in it, about 1.4 eV above the valence band. Further filled levels lie up to about 0.3 eV above the valence band.", "A learned potential (PET-OMat) gave DFT its first guess, and found no other low minimum by pushing the atoms around this vacancy. From the undistorted crystal, DFT reached the same energy."]}, "run_times": {"this_property": ["The learned potential PET-OMat, relaxations of a supercell with a vacancy (59 atoms, 1 defect position): 44 s on 16 vCPUs (AMD EPYC).", "r²SCAN+rVV10 relaxation in a fixed cell, 5 runs (4 k-points): from 28 s (60 atoms, 5 steps) to 58 s (59 atoms, spin-polarised, 4 steps) on 16 vCPUs (Intel Xeon), summing to 3.5 min.", "r²SCAN+rVV10 single point, 6 runs (59 atoms, spin-polarised): from 12 s (4 k-points) to 46 s (16 k-points) on 16 vCPUs, summing to 2.8 min.", "r²SCAN+rVV10 single point, 2 runs (12 atoms): 18 s (20 k-points) and 33 s (80 k-points) on 4 vCPUs (Intel Xeon).", "Together these used 1.9 vCPU-hours.", "Its runs, timed or not, include those on the perfect crystal, but not any shared ones behind its element's energy."]}}